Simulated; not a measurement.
{"formula": "Sr2TiO4", "space_group": "I4/mmm", "property": "relaxed structure and ground state", "method": {"name": "BLYP", "program": "dft", "in_general": "The crystal is relaxed with density functional theory in a plane-wave PAW code, using BLYP, a GGA functional, with spin. DFT starts from a learned potential's guess (PET-MAD or PET-OMat) where that lies near the starting structure, and from the starting structure too where the guess goes far. A few collinear magnetic orders are tried wherever a moment survives, and the relaxation keeps the starting symmetry unless such an order lowers it. All this is at 0 K, for perfectly ordered crystals, without zero-point energy, spin–orbit coupling, a Hubbard U or long-range dispersion forces."}, "values": {"volume_Å3_per_atom": 14.29, "density_g_per_cm3": 4.77, "formation_energy_eV_per_atom": -3.182, "band_gap_eV": 1.96, "least_direct_gap_eV": 2.15, "magnetic_order": "none"}, "structure": {"cell": {"a": 3.956, "c": 12.779}, "sites": [["Sr", "4e", 0, 0, 0.3543], ["Ti", "2a", 0, 0, 0], ["O", "4c", 0, 0.5, 0], ["O", "4e", 0, 0, 0.158]], "relaxed_in": "BLYP", "starting_structure": "a measured one from the Crystallography Open Database", "before_relaxation": {"space_group": "I4/mmm", "cell": {"a": 3.884, "c": 12.6}, "sites": [["Sr", "4e", 0, 0, 0.355], ["Ti", "2a", 0, 0, 0], ["O", "4c", 0, 0.5, 0], ["O", "4e", 0, 0, 0.152]]}}, "measured": ["Measured at an unlisted temperature: a = 3.884 Å and c = 12.600 Å (Miwa et al., Journal of the European Ceramic Society, 2007; COD 1517788). The relaxed volume is 5.2% larger. In the measured cell, the relaxed fractional coordinates put every atom within 0.08 Å of its measured place."], "notes_on_the_results": {"notes": ["Relaxed Sr₂TiO₄: space group I4/mmm, 7 atoms in the primitive cell, 14.29 Å³ per atom, 4.77 g/cm³", "Neighbours: Sr has 9 O (1 at 2.51, 4 at 2.72 and 4 at 2.80 Å). Ti has 6 O (4 at 1.98 and 2 at 2.02 Å) [TiO₆ octahedron]. O1 has 2 Ti at 1.98 Å (180° apart) and 4 Sr at 2.72 Å. O2 has 1 Ti at 2.02 Å and 5 Sr (1 at 2.51 and 4 at 2.80 Å). The shortest Sr–Ti distance is 3.36 Å, Sr–Sr 3.72 Å and Ti–Ti 3.96 Å.", "Formation energy: −3.182 eV per atom, from fcc Sr (space group Fm-3m), hcp Ti (space group P6_3/mmc) and O₂ molecules.", "Magnetism: no moments survive from a start with parallel spins.", "Band gap (BLYP): 1.96 eV, indirect, from the zone-boundary point k = (0.5, 0.5, 0) to Γ. The least direct gap is 2.15 eV, at Γ. Here k is in the reciprocal axes of the conventional cell."]}, "run_times": {"this_calculation": ["BLYP single point, 2 runs (7 atoms): 7 s (400 k-points) and 12 s (100 k-points, spin-polarised) on 4 vCPUs (Intel Xeon).", "BLYP relaxation (7 atoms, 100 k-points, 7 steps): 8 s on 4 vCPUs (Intel Xeon).", "BLYP single point with band energies, 3 runs (7 atoms, 100 k-points): from 1 s (bands at 11 k-points) to 3 s (bands at 60 k-points) on 4 vCPUs, summing to 6 s.", "Together these used 2.2 vCPU-minutes."]}}